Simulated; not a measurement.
{"formula": "C21H15NS2", "space_group": "P-1", "property": "relaxed structure and formation energy", "method": {"name": "r²SCAN+rVV10", "program": "dft", "known_error": "On molecular and organic crystals with hydrogen in our tests, none with a Hubbard U, it put 14 formation energies 0.1 eV per atom below their measured enthalpies, and made volumes 5% too small, on average. Its competing phases and elements may have used any of our builds. Put on one zero, their energies agreed within 0.13 meV per atom in nine of ten, but about one magnetic run in fifty ended in another state."}, "notes": ["The hull is built from a list of measured and predicted phases of these elements, in the same method. Most of those were relaxed by a learned potential and then loosely by DFT, which in a few left the potential's cell as it was.", "The formation energy leaves out zero-point energy, which matters with so much hydrogen.", "The cohesive energy is relative to free atoms, and not to free molecules.", "An organic compound can lie far above the hull and still keep, since its bonds change only over high barriers.", "The groups are judged by their atoms' distances, and leave out bonds to metals.", "A label such as C1 counts that element's sites, in the structure's order.", "The formation energy is relative to graphite, H₂ molecules, N₂ molecules and orthorhombic S₈.", "Our list of phases has no other structure of this formula, so none was compared.", "In a crystal of molecules, the gap in r²SCAN+rVV10 was typically 35 to 45% narrower than by G₀W₀ in our tests."], "values": {"formation_energy_eV_per_atom": 0.045, "energy_above_hull_meV_per_atom": 193, "cohesive_energy_eV_per_atom": 5.29, "band_gap_eV": 2.11, "gap_is_direct": false, "least_direct_gap_eV": 2.19, "density_g_per_cm3": 1.42, "volume_Å3_per_atom": 10.35, "magnetic_order": "none", "covalent_groups_of_non_metals_per_formula_unit": {"C21H15NS2": 1}, "dimensions_of_bonding": 0, "is_polar": false, "nearest_neighbours_Å": {"C–H": 1.08, "C–N": 1.31, "C–C": 1.36, "C–S": 1.73}, "neighbours": {"C1, C3, C4, C5, C6, C7, C12, C13, C14, C15, C17, C18, C19, C20 and C21": "1 H at 1.08 to 1.09 Å and 2 C at 1.36 to 1.44 Å (C–C–C 118 to 131°)", "C2, C8 and C16": "2 C at 1.36 to 1.47 Å (120 to 122° apart) and 1 S at 1.73 to 1.77 Å", "C9": "1 N at 1.31 Å, 1 C at 1.44 Å (N–C–C 119°) and 1 S at 1.77 Å", "C10": "3 C (2 at 1.40 and 1 at 1.47 Å)", "C11": "1 N at 1.37 Å and 2 C at 1.40 and 1.41 Å", "H1, H2, H3, H4, H5, H6, H7, H8, H9, H10, H11, H12, H13, H14 and H15": "1 C at 1.08 to 1.09 Å", "N": "2 C at 1.31 and 1.37 Å (112° apart)", "S1 and S2": "2 C at 1.73 to 1.77 Å (89 to 104° apart)"}, "lowest_mixture_of_other_formulas": [{"formula": "C", "share_of_atoms": 0.468}, {"formula": "CH4", "space_group": "I-43m", "share_of_atoms": 0.353, "formation_energy_eV_per_atom": -0.258, "structure_is_from": "the Materials Project"}, {"formula": "(NH4)2S5", "space_group": "P2_1/c", "share_of_atoms": 0.144, "formation_energy_eV_per_atom": -0.3, "structure_is_from": "the Materials Project"}, {"formula": "(NH4)2S", "space_group": "Fm-3m", "share_of_atoms": 0.035, "formation_energy_eV_per_atom": -0.377, "structure_is_from": "OQMD"}], "energy_above_that_mixture_meV_per_atom": 193}, "structure": {"cell": {"a": 8.818, "b": 10.293, "c": 10.775, "alpha": 118.72, "beta": 102.9, "gamma": 96.65}, "sites": [["C", "2i", -0.0028, 0.3681, 0.2175], ["C", "2i", 0.0161, 0.8114, 0.0799], ["C", "2i", 0.0314, 0.218, 0.5935], ["C", "2i", 0.0642, 0.3442, 0.003], ["C", "2i", 0.0839, 0.7871, 0.8666], ["C", "2i", 0.071, 0.4327, 0.1514], ["C", "2i", 0.0909, 0.8772, 0.0145], ["C", "2i", 0.093, 0.1775, 0.6932], ["C", "2i", 0.1317, 0.7869, 0.4722], ["C", "2i", 0.2672, 0.2147, 0.7664], ["C", "2i", 0.3188, 0.7269, 0.5957], ["C", "2i", 0.3326, 0.1301, 0.8246], ["C", "2i", 0.3726, 0.3385, 0.7817], ["C", "2i", 0.3554, 0.2648, 0.3462], ["C", "2i", 0.3876, 0.6713, 0.6847], ["C", "2i", 0.4167, 0.7889, 0.5394], ["C", "2i", 0.3997, 0.7118, 0.0936], ["C", "2i", 0.4205, 0.2069, 0.4326], ["C", "2i", 0.4503, 0.3239, 0.2871], ["C", "2i", 0.4632, 0.6262, 0.15], ["C", "2i", 0.4972, 0.166, 0.8932], ["H", "2i", 0.0036, 0.4369, 0.3335], ["H", "2i", 0.1153, 0.2691, 0.559], ["H", "2i", 0.1191, 0.3965, 0.9518], ["H", "2i", 0.14, 0.8373, 0.8144], ["H", "2i", 0.1342, 0.5535, 0.2148], ["H", "2i", 0.1546, 0.9978, 0.0794], ["H", "2i", 0.2526, 0.034, 0.8132], ["H", "2i", 0.2291, 0.2642, 0.3236], ["H", "2i", 0.2712, 0.6831, 0.0393], ["H", "2i", 0.3131, 0.6265, 0.7303], ["H", "2i", 0.3252, 0.41, 0.7433], ["H", "2i", 0.3471, 0.1595, 0.4767], ["H", "2i", 0.3845, 0.5287, 0.1374], ["H", "2i", 0.3946, 0.366, 0.2183], ["H", "2i", 0.4545, 0.9021, 0.064], ["N", "2i", 0.1602, 0.727, 0.5559], ["S", "2i", 0.0401, 0.932, 0.2712], ["S", "2i", 0.3027, 0.8528, 0.4381]], "relaxed_in": "r²SCAN+rVV10", "before_relaxation": {"source": "a measured one from the Crystallography Open Database", "space_group": "P-1", "cell": {"a": 9.175, "b": 10.622, "c": 10.765, "alpha": 116.93, "beta": 104.32, "gamma": 98.25}, "sites": [["C", "2i", 0.0056, 0.3634, 0.2145], ["C", "2i", 0.0149, 0.8091, 0.0784], ["C", "2i", 0.0274, 0.2204, 0.5969], ["C", "2i", 0.0649, 0.3405, 0.0018], ["C", "2i", 0.0742, 0.785, 0.8656], ["C", "2i", 0.0745, 0.4251, 0.1477], ["C", "2i", 0.0842, 0.8709, 0.0105], ["C", "2i", 0.0879, 0.1793, 0.6944], ["C", "2i", 0.1326, 0.7823, 0.4686], ["C", "2i", 0.2603, 0.2115, 0.7652], ["C", "2i", 0.3139, 0.7238, 0.5939], ["C", "2i", 0.323, 0.1257, 0.8157], ["C", "2i", 0.3647, 0.3316, 0.7829], ["C", "2i", 0.3721, 0.2609, 0.3393], ["C", "2i", 0.3798, 0.6683, 0.6831], ["C", "2i", 0.4084, 0.7873, 0.5413], ["C", "2i", 0.4149, 0.7261, 0.1065], ["C", "2i", 0.4324, 0.2054, 0.4262], ["C", "2i", 0.4636, 0.3237, 0.2861], ["C", "2i", 0.4746, 0.6396, 0.154], ["C", "2i", 0.4846, 0.1573, 0.8789], ["H", "2i", 0.013, 0.422, 0.317], ["H", "2i", 0.099, 0.264, 0.568], ["H", "2i", 0.106, 0.384, 0.955], ["H", "2i", 0.124, 0.827, 0.822], ["H", "2i", 0.131, 0.529, 0.2], ["H", "2i", 0.141, 0.967, 0.066], ["H", "2i", 0.253, 0.048, 0.806], ["H", "2i", 0.272, 0.26, 0.323], ["H", "2i", 0.303, 0.703, 0.063], ["H", "2i", 0.316, 0.625, 0.714], ["H", "2i", 0.323, 0.395, 0.753], ["H", "2i", 0.376, 0.167, 0.47], ["H", "2i", 0.412, 0.558, 0.14], ["H", "2i", 0.42, 0.361, 0.223], ["H", "2i", 0.482, 0.904, 0.09], ["N", "2i", 0.1581, 0.722, 0.5516], ["S", "2i", 0.0413, 0.928, 0.268], ["S", "2i", 0.2981, 0.8483, 0.4371]]}}, "measured": ["Measured at 298 K: a = 9.175 Å, b = 10.622 Å, c = 10.765 Å, α = 116.93°, β = 104.32° and γ = 98.25° (Iwasaki et al., Organic letters, 2016; COD 1543000). The relaxed volume is 6.8% smaller. In the measured cell, the relaxed fractional coordinates put every atom but H within 0.19 Å of its measured place, and every H within 0.41 Å. A measured place of H is often rough, above all where it was found with X-rays, which hardly see H and put it too near the atom that it is bonded to."], "notes_on_the_results": {"notes": ["DFT reaches this structure both by itself and after a learned potential has taken the relaxation's first steps. No distortion of lower symmetry was looked for, except any that an order of spins or orbitals brings, so the crystal may be unstable against one.", "Its volume ends 7% smaller than in the measured structure from which it began. The calculation leaves out thermal and zero-point expansion.", "The strongest bonds, judged by their lengths, form separate C₂₁H₁₅NS₂ groups, and the shortest contact between those is H–H at 2.16 Å. Between atoms other than H it is C–C at 3.25 Å.", "No moments survive from a start with parallel spins.", "The band gap is indirect, from the zone-boundary point k = (0, 0.5, 0) to a point near k = (0.41, 0.24, −0.61). The least direct gap lies at a point near k = (−0.19, 0.37, 0.17). Here k is in the reciprocal axes of the conventional cell."]}, "run_times": {"relaxation_and_ground_state": ["The learned potential PET-MAD, first guess at the structure, which DFT may not use (78 atoms): 41 s on 4 vCPUs (Intel Xeon).", "r²SCAN+rVV10 single point, 2 runs (78 atoms, 12 k-points, spin-polarised): 16 to 31 s each on 16 vCPUs.", "r²SCAN+rVV10 relaxation, 4 runs (78 atoms): from 23 s (18 k-points, 2 steps) to 59 s (60 k-points, 2 steps) on 16 vCPUs, summing to 2.7 min.", "r²SCAN+rVV10 single point with band energies, 3 runs (78 atoms, 18 k-points): from 37 s (bands at 70 k-points) to 45 s (bands at 30 k-points) on 16 vCPUs (Intel Xeon), summing to 2.1 min.", "Together these used 91 vCPU-minutes."]}}